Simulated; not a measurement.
{"material": "amorphous Al₅₀Hf₂₅La₂₀Si₅ oxide", "family": "amorphous high-κ oxides", "design": {"base": "Al", "second": "Hf", "second_percent": 25, "third": "La", "third_percent": 20, "fourth": "Si", "fourth_percent": 5, "nitrogen": 0}, "nominal_atomic_percent": {"Al": 18.87, "Hf": 9.43, "La": 7.55, "O": 62.26, "Si": 1.89}, "method": "The learned potential PET-MAD-S 1.6 cooled 6 melts of about 99 atoms (starting temperature 3900 to 4500 K) at 86 to 99 K/ps, with its pressure corrected to DFT's, to 45% of their starting temperature, and then to 300 K in a few ps. r²SCAN+rVV10 then relaxed each glass's atoms and volume at 0 K. Springs kept the hot anions from pairing. So fast a quench leaves more disorder than a real glass has, and the composition may really crystallise or unmix. VASP then calculated the cells in r²SCAN+rVV10 at one k-point, without spin. A cell counts as relaxed if no force is over 0.15 eV/Å. A learned potential proposes how the ions follow a strain or a field, and directions in which it slides are pinned. That can leave one cell's modulus a fifth too high. The moduli are Voigt's averages, an upper bound. Neighbours are counted within 1.32 times the cation's usual distance to its three nearest anions, and their means are over the cations. The mean bond length averages each kind of bond's median. The formation energy is from the elements' crystals and molecules, whose runs had their own cutoff and k-meshes, with no correction. The electrons' responses are plain r²SCAN's. The spectrum is of independent electrons on a finer mesh, with the empty bands raised by HSE06's shift. Tauc's line is fitted where α is 30,000 to 200,000 per cm, and no gap is given where it ends well below the cells' lowest transitions. The index is at 633 nm, from ε∞ in a finite field, with that spectrum's dispersion.", "check_against_measurements": {"summary": "Against measurements on dense films and bulk glasses of oxides and oxynitrides, this method's mean error, and its root-mean-square error in a change, were: density 1% low and 5% (45 cases); Young's modulus 18% low and 21% (29 cases); index 1% high and 3% (34 cases); dielectric constant κ 3% low and 37% (76 cases); Tauc gap 13% low and 23% (31 cases, and 1 with no value). Over amorphous materials of all sorts, they were 1% high and 2% for 50 bond lengths, and 1% high and 13% for 53 coordination numbers. No formation energy or thermal conductivity was compared.", "properties": {"density": {"bar": "met", "least_change_taken_as_resolved": "12%"}, "Young's modulus": {"bar": "missed, with an error in a change of 21% (23% among films), against a bar of 11% and 64% for predicting no change", "least_change_taken_as_resolved": "26%"}, "refractive index": {"bar": "missed, with an error in a change of 4.1% among films, against a bar of 3.5% and 19% for predicting no change", "least_change_taken_as_resolved": "7%"}, "dielectric constant κ": {"bar": "missed, with an error in a change of 37% (45% among films), against a bar of 15% and 90% for predicting no change", "least_change_taken_as_resolved": "57%"}, "Tauc gap": {"bar": "missed, with an error in a change of 23%, against a bar of 9% and 39% for predicting no change", "least_change_taken_as_resolved": "26%"}, "mean bond length": {"bar": "missed, with an error in a change of 2.7% among films, against a bar of 2% and 22% for predicting no change", "least_change_taken_as_resolved": "4%"}, "mean coordination number": {"bar": "missed, with an error in a change of 13% (15% among films), against a bar of 10% and 69% for predicting no change", "least_change_taken_as_resolved": "17%"}}}, "density_g_per_cm3": {"mean": 5.508, "standard_error": 0.051, "cells": 6}, "youngs_modulus_gpa": {"mean": 118.175, "standard_error": 2.858, "cells": 6}, "refractive_index": {"mean": 1.859, "standard_error": 0.004, "cells": 4}, "static_dielectric_constant": {"mean": 13.596, "standard_error": 0.738, "cells": 4}, "tauc_gap_ev": {"mean": 5.85, "standard_error": 0.102, "cells": 4}, "mean_coordination": {"mean": 5.44, "standard_error": 0.041, "cells": 6}, "mean_bond_length_angstrom": {"mean": 2.071, "standard_error": 0.01, "cells": 6}, "formation_energy_ev_per_atom": {"mean": -3.448, "standard_error": 0.007, "cells": 6}, "reuss_lower_bound_on_youngs_modulus_gpa": 112.755, "neighbours": {"Al": {"O": {"number": 4.434, "median_distance_angstrom": 1.79}}, "Hf": {"O": {"number": 6.125, "median_distance_angstrom": 2.105}}, "La": {"O": {"number": 7.467, "median_distance_angstrom": 2.515}}, "O": {"Al": {"number": 1.35, "median_distance_angstrom": 1.79}, "Hf": {"number": 0.925, "median_distance_angstrom": 2.105}, "La": {"number": 0.906, "median_distance_angstrom": 2.515}, "Si": {"number": 0.119, "median_distance_angstrom": 1.628}}, "Si": {"O": {"number": 4.0, "median_distance_angstrom": 1.628}}}, "spectrum": {"note": "Near and below the gap it includes the defect states that so fast a quench leaves.", "photon_energy_ev": [4.8, 5.3, 5.8, 6.3, 6.8, 7.3, 7.8, 8.3, 8.8], "epsilon_2": [0.0, 0.005, 0.03, 0.196, 0.736, 1.626, 2.521, 3.105, 3.551]}, "notes_on_the_results": {"remarks": ["HSE06's highest filled and lowest empty levels at Γ, which may be a defect's, lie 5.47, 5.08, 5.71, 5.35 eV apart in the cells. It puts the six levels on each side of the gap 1.27 eV further apart, on average, than r²SCAN does.", "Tauc's line is fitted to the cells' mean r²SCAN spectrum of independent electrons, raised by that much, where α is 30,000 to 200,000 cm⁻¹. α first reaches 10,000 cm⁻¹ at 6.05 eV and 100,000 cm⁻¹ at 6.80 eV.", "The cells' own indices are 1.859, 1.864, 1.847, 1.866, and those cells' mean density is 5.579 g/cm³."]}, "run_times": ["melt and quench on the learned potential PET-MAD-S 1.6 (with VASP's single points, to correct its pressure), 6 runs (98 to 103 atoms): 7,025 to 8,636 s each on 4 vCPUs (AMD EPYC).", "r²SCAN+rVV10 relaxation in VASP, 6 runs (98 to 103 atoms): 303 to 943 s each on 16 vCPUs (AMD EPYC, Intel Xeon).", "r²SCAN response to a field in VASP, 4 runs (98 to 101 atoms): 1,638 to 3,107 s each on 16 vCPUs (AMD EPYC).", "r²SCAN+rVV10 force constants in VASP, 4 runs (98 to 101 atoms): 673 to 964 s each on 16 vCPUs (AMD EPYC).", "r²SCAN+rVV10 elastic constants in VASP, 6 runs (98 to 103 atoms): 1,077 to 3,898 s each on 16 vCPUs (AMD EPYC, Intel Xeon).", "HSE06 levels in VASP, 4 runs (98 to 101 atoms): 144 to 383 s each on 16 vCPUs (AMD EPYC, Intel Xeon).", "r²SCAN optical spectrum in VASP, 4 runs (98 to 101 atoms): 629 to 1,798 s each on 16 vCPUs (AMD EPYC, Intel Xeon)."]}